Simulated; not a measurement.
{"formula": "Sr8Ir2In", "space_group": "C2/m", "property": "plasma frequency and Fermi velocity", "method": {"name": "r²SCAN", "program": "The DFT code and BoltzTraP2 26.3.1", "known_error": "In our tests on 28 metals, its plasma frequencies missed the measured ones by 13% in the median and were mostly too high, most of all in the magnets Fe and FeSn, at 1.7 and 2.6 times the measured."}, "notes": ["BoltzTraP2 interpolated the bands from 1163 irreducible k-points. The sums over the Fermi surface are at 300 K, without spin–orbit coupling. The plasma frequency is Drude's, unscreened. All electrons are taken to have one mean free path λ, which isn't calculated. Correlations that make electrons heavier are left out.", "These are the figures of the magnetic order that is given, and can change much with that order."], "caution": "The crystal's structure or ground state is in some doubt; see the notes after the results.", "structure": {"cell": {"a": 9.65, "b": 14.065, "c": 6.038, "beta": 102.47}, "sites": [["Sr", "4g", 0, 0.2483, 0], ["Sr", "4i", 0.3818, 0, 0.2148], ["Sr", "8j", 0.1925, 0.1366, 0.5792], ["Ir", "4h", 0, 0.3152, 0.5], ["In", "2a", 0, 0, 0]], "relaxed_in": "r²SCAN", "starting_structure": "a calculated one from the Alexandria database"}, "values": {"plasma_frequency_eV": 2.06, "rms_fermi_velocity_1e5_m_per_s": 2.8, "resistivity_times_mean_free_path_1e-16_ohm_m2": 35.6, "lowest_plasma_frequency_eV": 1.92, "highest_plasma_frequency_eV": 2.23, "resistivity_times_mean_free_path_along_best_axis_1e-16_ohm_m2": 31.2, "resistivity_times_mean_free_path_along_worst_axis_1e-16_ohm_m2": 40.5, "spin_polarisation_of_current_percent": -4}, "ground_state": {"method": "r²SCAN", "program": "dft", "energy_above_hull_meV_per_atom": 84, "magnetic_order": "ferromagnetic", "kind_of_order_is_decided_in_this_method": false}, "notes_on_the_results": {"notes": ["The plasma frequency is 2.23 eV at 9° from a, 2.03 along b and 1.92 at 9° from the normal to the ab plane, with a root mean square of 2.06.", "The resistivity times λ is 31.2 × 10⁻¹⁶ Ω m² at 11° from a, 36.1 along b and 40.5 at 11° from the normal to the ab plane, with a harmonic mean of 35.6.", "The mean plasma frequency is 1.43 eV for the majority spin and 1.49 eV for the minority spin, which add in squares. In these sums the two spins have 0.38 and 0.38 states per eV and atom, with root-mean-square velocities of 2.74 and 2.85 × 10⁵ m/s. With one relaxation time, the current's spin polarisation is 4%, in favour of the minority spin.", "The remaining notes are on the crystal's structure and ground state.", "The magnetic order is undecided, since no order with opposed spins was tried. DFT often gives a metal weak moments that the real one lacks, so this one's may not be real."]}, "run_times": {"this_property": ["r²SCAN single point with band energies, 8 runs (11 atoms, 240 k-points, spin-polarised): from 51 s (bands at 63 k-points) to 1.8 min (bands at 582 k-points) on 16 vCPUs, summing to 10 min.", "BoltzTraP2, band interpolation and Boltzmann transport, 4 runs (11 atoms, 11 bands): from 3 s (63 irreducible k-points) to 8 s (1,163 irreducible k-points) on 4 vCPUs (AMD EPYC), summing to 19 s.", "Together these used 2.7 vCPU-hours."]}}